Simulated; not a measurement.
{"material": "amorphous Sc₀.₈Dy₀.₂O₀.₉₁N₀.₃₉ on GaN", "family": "amorphous insulators on GaN and silicon carbide", "design": {"channel": "GaN", "host": "Sc", "guest": "Dy", "share": 0.2, "nitrogen": 0.3}, "what": "one cell of amorphous Sc₀.₈Dy₀.₂O₀.₉₁N₀.₃₉", "formula": "Dy9Sc37N18O42", "method": "Quenched from the melt with the learned potential PET-MAD, which also gave the vibrations, and relaxed with its cell in r²SCAN (our DFT code). The gap with vibrations is from one snapshot, so its difference from the gap at rest is noisy. A gap is at Γ. It passes over one filled level for every 20 anions, and up to as many empty ones that are spread over fewer than ten atoms. The optical permittivity is from r²SCAN in VASP.", "check_against_measurements": {"summary": "Barriers for holes were compared with 18 photoemission values from three groups, mostly of simple oxides on GaN. A change of insulator within one group's values was 0.63 eV off, against 1.03 eV for predicting no change, but among the metal oxides alone it was hardly better than predicting no change. Barriers for electrons failed the same check (1.6 eV off, no better than no change), and oxynitrides, the interface's own dipole and the other properties are unchecked.", "properties": {"barrier for holes": {"bar": "missed, with an error in a change of 0.63 eV, where 0.5 was allowed and predicting no change gives 1.03", "least_change_taken_as_resolved": "0.65 eV"}}, "failed": {"barrier for electrons": "an error in a change of 1.63 eV, against a bar of 0.50 and 1.60 for predicting no change"}}, "known_limit": "Against 12 measured cases on GaN and SiC, ten of this method's conduction edges were within about 0.8 eV, as often high as low. MgO's was about 3 eV too low, and that of an oxide of Al and Ti 1.5 eV too high. So a change in the barrier for electrons between insulators was no better than predicting none. Where our DFT code holds a lanthanide's 4f shell in the core, it uses pslibrary's PAW files with an added f projector. That projector was set by agreement with VASP, so a repeat in VASP isn't wholly independent.", "caveats": ["The learned potential treated Dy as Y. DFT has Dy with its 4f shell in the core, so the edges leave out any 4f levels.", "By our own rule, a cell is partly crystallised if its cations' strongest Bragg peak is over half a perfect crystal's. Glassy ones have 0.15 to 0.4 of it, and some lie between.", "The hybrid's gaps of these glasses can miss those of real films by about 2 eV either way. Silica's is 9.9 eV against a measured 8.9 (Afanas'ev and Stesmans, 2000), and MgO's barriers on GaN are 2.3 eV for holes and 0.1 for electrons, against a measured 1.2 and 2.8 (Supardan and colleagues, 2019)."], "quench_ps": 13.8, "partly_crystallised": false, "gap_ev": {"r2scan": 3.037, "hse06": 3.944, "dielectric_dependent_pbe0": 4.296, "dielectric_dependent_pbe0_with_vibrations": 3.848}, "cations": {"Dy": {"anions_around": 6.333, "median_bond_angstrom": 2.324}, "Sc": {"anions_around": 5.486, "median_bond_angstrom": 2.125}}, "largest_force_left_ev_angstrom": 0.055, "structure_from_learned_potential": {"lattice_angstrom": [[11.218, 0.0, 0.0], [0.0, 11.218, 0.0], [0.0, 0.0, 11.218]], "sites_fractional": [["Sc", 0.4942, 0.9707, 0.0258], ["Sc", 0.812, 0.3467, 0.4421], ["Dy", 0.9213, 0.7858, 0.0733], ["Sc", 0.2277, 0.1192, 0.775], ["N", 0.5682, 0.6955, 0.7955], ["Sc", 0.3108, 0.5411, 0.6252], ["Sc", 0.5885, 0.4979, 0.7348], ["Sc", 0.9442, 0.8049, 0.7683], ["N", 0.5578, 0.6892, 0.3495], ["O", 0.1311, 0.0528, 0.221], ["O", 0.5934, 0.0773, 0.1354], ["Sc", 0.3828, 0.7301, 0.4161], ["N", 0.5695, 0.9091, 0.6261], ["Sc", 0.4986, 0.4264, 0.0335], ["N", 0.8936, 0.135, 0.323], ["O", 0.7438, 0.4792, 0.3064], ["O", 0.6406, 0.3161, 0.0824], ["O", 0.9666, 0.6192, 0.4786], ["O", 0.0025, 0.4181, 0.9004], ["Sc", 0.0908, 0.7405, 0.5095], ["Sc", 0.4452, 0.7741, 0.6839], ["Sc", 0.0603, 0.4668, 0.0768], ["N", 0.956, 0.2223, 0.7616], ["N", 0.8154, 0.7593, 0.902], ["O", 0.9582, 0.3953, 0.3658], ["Sc", 0.2893, 0.9806, 0.2971], ["Sc", 0.2235, 0.9524, 0.5801], ["Sc", 0.487, 0.0149, 0.4853], ["O", 0.6395, 0.9677, 0.3722], ["Dy", 0.3395, 0.2757, 0.4853], ["Dy", 0.9724, 0.9495, 0.3097], ["N", 0.3908, 0.1444, 0.6369], ["N", 0.5769, 0.8175, 0.0875], ["N", 0.3976, 0.1194, 0.3562], ["N", 0.6133, 0.3101, 0.7924], ["O", 0.4006, 0.3006, 0.1247], ["Dy", 0.7782, 0.1656, 0.1626], ["O", 0.3381, 0.7731, 0.2451], ["O", 0.7996, 0.1647, 0.9567], ["Sc", 0.1658, 0.945, 0.0542], ["Dy", 0.991, 0.2256, 0.9527], ["O", 0.4546, 0.6374, 0.5644], ["O", 0.8933, 0.5711, 0.083], ["O", 0.9829, 0.6246, 0.7468], ["Dy", 0.0519, 0.2416, 0.2633], ["Dy", 0.9117, 0.5956, 0.2951], ["O", 0.1201, 0.0874, 0.631], ["Sc", 0.5117, 0.2166, 0.2553], ["O", 0.1248, 0.8909, 0.4248], ["N", 0.3581, 0.8958, 0.4696], ["Sc", 0.7557, 0.4451, 0.1322], ["O", 0.9252, 0.4059, 0.6092], ["O", 0.4412, 0.4134, 0.6199], ["O", 0.7697, 0.5012, 0.7873], ["O", 0.4316, 0.4673, 0.8717], ["Sc", 0.8565, 0.5714, 0.6239], ["Sc", 0.4217, 0.2935, 0.7659], ["O", 0.7021, 0.4708, 0.564], ["Sc", 0.6932, 0.8994, 0.2041], ["O", 0.6715, 0.2378, 0.3439], ["N", 0.8421, 0.9679, 0.1099], ["Sc", 0.0678, 0.3668, 0.7266], ["Sc", 0.7603, 0.0925, 0.4352], ["Sc", 0.1095, 0.4662, 0.434], ["O", 0.1589, 0.3126, 0.0967], ["Sc", 0.2858, 0.4094, 0.227], ["Sc", 0.9375, 0.0836, 0.6429], ["N", 0.6207, 0.9893, 0.8791], ["Sc", 0.2959, 0.185, 0.0315], ["O", 0.2938, 0.6614, 0.7591], ["O", 0.7973, 0.2033, 0.5717], ["O", 0.0524, 0.8583, 0.9162], ["Sc", 0.6891, 0.846, 0.7436], ["O", 0.4429, 0.385, 0.3422], ["Sc", 0.2085, 0.6855, 0.1524], ["Dy", 0.5679, 0.5083, 0.4273], ["O", 0.2829, 0.7851, 0.9888], ["Sc", 0.322, 0.6058, 0.931], ["N", 0.8314, 0.7818, 0.2822], ["Sc", 0.6468, 0.7053, 0.9578], ["O", 0.3303, 0.0151, 0.1068], ["N", 0.1987, 0.3297, 0.3597], ["O", 0.1581, 0.5887, 0.9929], ["Sc", 0.4781, 0.0295, 0.7529], ["O", 0.3769, 0.5542, 0.1087], ["O", 0.2261, 0.2927, 0.8028], ["Sc", 0.7958, 0.9878, 0.9293], ["O", 0.1025, 0.8273, 0.6637], ["O", 0.1871, 0.4157, 0.5939], ["O", 0.09, 0.8205, 0.1645], ["N", 0.3195, 0.9259, 0.7512], ["Sc", 0.796, 0.3133, 0.7188], ["O", 0.8586, 0.9643, 0.7563], ["N", 0.1215, 0.5461, 0.2397], ["Dy", 0.7202, 0.8082, 0.459], ["O", 0.151, 0.0954, 0.9477], ["O", 0.8642, 0.9586, 0.4961], ["Sc", 0.6163, 0.1907, 0.929], ["O", 0.2278, 0.6291, 0.4838], ["O", 0.9076, 0.3222, 0.1221], ["N", 0.4242, 0.1522, 0.9019], ["Sc", 0.4957, 0.6878, 0.1822], ["O", 0.6217, 0.5583, 0.0681], ["Sc", 0.2046, 0.8085, 0.8225], ["Sc", 0.8969, 0.5663, 0.8871], ["O", 0.7982, 0.7464, 0.6322]]}, "structure_after_r2scan": {"lattice_angstrom": [[11.094, 0.288, 0.233], [0.288, 11.213, -0.208], [0.233, -0.208, 11.385]], "sites_fractional": [["Sc", 0.5085, 0.9769, 0.0301], ["Sc", 0.8047, 0.3403, 0.4276], ["Dy", 0.9266, 0.7778, 0.0756], ["Sc", 0.2296, 0.1172, 0.7656], ["N", 0.5744, 0.6971, 0.7898], ["Sc", 0.3055, 0.5509, 0.6215], ["Sc", 0.5836, 0.4966, 0.7385], ["Sc", 0.9517, 0.7968, 0.7726], ["N", 0.5435, 0.6802, 0.3388], ["O", 0.1371, 0.0475, 0.2289], ["O", 0.5954, 0.077, 0.1468], ["Sc", 0.3706, 0.7314, 0.4099], ["N", 0.5763, 0.9054, 0.6263], ["Sc", 0.4923, 0.4255, 0.0335], ["N", 0.8914, 0.1397, 0.3241], ["O", 0.7369, 0.4735, 0.2998], ["O", 0.6392, 0.3136, 0.0794], ["O", 0.9536, 0.6111, 0.4745], ["O", 0.005, 0.4158, 0.9039], ["Sc", 0.0693, 0.7345, 0.5132], ["Sc", 0.4521, 0.7747, 0.6799], ["Sc", 0.0617, 0.4672, 0.0728], ["N", 0.9515, 0.2274, 0.7596], ["N", 0.8194, 0.7548, 0.9043], ["O", 0.9518, 0.3936, 0.3594], ["Sc", 0.3036, 0.9866, 0.2914], ["Sc", 0.2127, 0.9371, 0.5733], ["Sc", 0.4834, 0.0182, 0.4901], ["O", 0.6429, 0.9689, 0.381], ["Dy", 0.3376, 0.2831, 0.4898], ["Dy", 0.977, 0.9471, 0.3083], ["N", 0.4028, 0.1502, 0.6401], ["N", 0.5816, 0.8189, 0.0891], ["N", 0.4017, 0.1233, 0.3599], ["N", 0.6206, 0.3131, 0.7916], ["O", 0.3966, 0.3041, 0.1299], ["Dy", 0.778, 0.1612, 0.1629], ["O", 0.3302, 0.7806, 0.2426], ["O", 0.8081, 0.1523, 0.9623], ["Sc", 0.1731, 0.9453, 0.0579], ["Dy", 0.9906, 0.2239, 0.9476], ["O", 0.4458, 0.643, 0.5554], ["O", 0.8879, 0.5672, 0.0825], ["O", 0.9896, 0.6097, 0.7437], ["Dy", 0.0525, 0.2404, 0.2593], ["Dy", 0.9065, 0.5867, 0.2924], ["O", 0.1214, 0.0843, 0.6285], ["Sc", 0.5079, 0.2209, 0.2566], ["O", 0.1139, 0.8753, 0.4313], ["N", 0.3579, 0.9035, 0.461], ["Sc", 0.7519, 0.4429, 0.1264], ["O", 0.9456, 0.4068, 0.5999], ["O", 0.4443, 0.421, 0.6265], ["O", 0.7721, 0.5029, 0.7855], ["O", 0.4324, 0.4703, 0.8747], ["Sc", 0.8538, 0.5682, 0.6258], ["Sc", 0.422, 0.2964, 0.7654], ["O", 0.7064, 0.4701, 0.5616], ["Sc", 0.6927, 0.8955, 0.2121], ["O", 0.6639, 0.2416, 0.3485], ["N", 0.8405, 0.9616, 0.1171], ["Sc", 0.0697, 0.37, 0.7311], ["Sc", 0.7572, 0.0968, 0.4369], ["Sc", 0.0863, 0.4535, 0.4602], ["O", 0.1575, 0.3108, 0.0983], ["Sc", 0.2759, 0.4135, 0.2389], ["Sc", 0.9352, 0.0814, 0.6449], ["N", 0.6289, 0.988, 0.8786], ["Sc", 0.2988, 0.1881, 0.0279], ["O", 0.2986, 0.6665, 0.762], ["O", 0.8013, 0.2058, 0.5682], ["O", 0.0476, 0.8609, 0.9182], ["Sc", 0.6943, 0.8469, 0.7464], ["O", 0.4317, 0.392, 0.3508], ["Sc", 0.2048, 0.6837, 0.1566], ["Dy", 0.5641, 0.509, 0.4267], ["O", 0.2816, 0.7913, 0.9857], ["Sc", 0.3161, 0.6115, 0.9302], ["N", 0.8347, 0.7811, 0.2856], ["Sc", 0.6471, 0.7023, 0.9538], ["O", 0.3368, 0.0215, 0.1027], ["N", 0.1909, 0.3266, 0.3656], ["O", 0.1494, 0.5966, 0.9948], ["Sc", 0.4827, 0.0302, 0.7545], ["O", 0.3686, 0.5608, 0.1066], ["O", 0.2243, 0.2906, 0.8048], ["Sc", 0.8048, 0.9761, 0.935], ["O", 0.1071, 0.8181, 0.6663], ["O", 0.1941, 0.4144, 0.6003], ["O", 0.0881, 0.8266, 0.161], ["N", 0.3212, 0.9318, 0.7433], ["Sc", 0.7975, 0.3207, 0.708], ["O", 0.8663, 0.9608, 0.7581], ["N", 0.1148, 0.548, 0.2345], ["Dy", 0.7357, 0.8175, 0.4677], ["O", 0.1574, 0.092, 0.9455], ["O", 0.865, 0.9614, 0.4948], ["Sc", 0.6277, 0.1939, 0.921], ["O", 0.2158, 0.6262, 0.4845], ["O", 0.9038, 0.317, 0.1194], ["N", 0.4359, 0.1632, 0.9014], ["Sc", 0.492, 0.6886, 0.176], ["O", 0.6161, 0.5566, 0.0578], ["Sc", 0.2083, 0.8213, 0.822], ["Sc", 0.8969, 0.5653, 0.8854], ["O", 0.8204, 0.752, 0.6335]]}, "run_times": ["r²SCAN and HSE06 on the channel's crystal in our DFT code (4 atoms): 11 s on 16 vCPUs (Intel Xeon).", "melt, quench and vibrations of the glass with PET-MAD, 6 runs (106 atoms): 1,124 to 1,541 s each on 4 vCPUs (AMD EPYC, Intel Xeon).", "r²SCAN relaxation of the glass in our DFT code, 6 runs (106 atoms): 292 to 595 s each on 16 vCPUs (Intel Xeon).", "levels of the glass in our DFT code, once with HSE06 and twice with dielectric-dependent PBE0, 6 runs (106 atoms): 327 to 682 s each on 16 vCPUs (Intel Xeon).", "melt and quench of the insulator on the channel with PET-MAD, 10 runs (291 atoms): 860 to 1,630 s each on 16 vCPUs (AMD EPYC, Intel Xeon).", "r²SCAN relaxation of the stack in our DFT code, 10 runs (381 atoms): 470 to 1,633 s each on 16 vCPUs (Intel Xeon)."]}